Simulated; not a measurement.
{"formula": "Ag2Mo2O7", "space_group": "P-1", "property": "the electronic and static permittivities, Born charges and optical vibrations at Γ", "method": {"name": "the dielectric response, starting from the crystal as relaxed in PBEsol", "program": "our DFT code", "run_in": "PBEsol", "as_run": ["Our DFT code calculated the response to a field and the vibrations at Γ by perturbation theory in PBEsol, for the relaxed crystal."], "by_quantity": ["birefringence: PBEsol, of the electrons alone, at long wavelengths; in size", "refractive index: PBEsol, of the electrons alone, at long wavelengths"], "in_general": "Perturbation theory gives the electronic permittivity and, except in most magnets, the Born charges. Where it can't take the ground state's functional, another stands in. Harmonic vibrations give the ions' part. Against measurements, r²SCAN's electronic permittivity was typically 5% off (HSE06's 2%), at worst 31% high or 66% low, and the top frequency 3%. Across 120 crystals, r²SCAN's static permittivity was typically 4% off below 20, and 21% above. Our DFT code gives the electrons' response and force constants. A repeat uses VASP. Our own scripts take slopes where runs give only forces or Berry phases, impose symmetry and sum rules, find the modes, and apply Gonze and Lee's formulas."}, "notes": ["Our DFT code calculated the response to a field and the vibrations at Γ by perturbation theory in PBEsol, for the relaxed crystal."], "structure": {"cell": {"a": 6.043, "b": 7.51, "c": 7.572, "alpha": 112.09, "beta": 92.03, "gamma": 113.02}, "sites": [["Ag", "2i", 0.1842, 0.1933, 0.214], ["Ag", "2i", 0.2251, 0.7165, 0.5426], ["Mo", "2i", 0.2394, 0.7277, 0.0415], ["Mo", "2i", 0.3333, 0.3215, 0.7471], ["O", "2i", 0.076, 0.3759, 0.8919], ["O", "2i", 0.1301, 0.7355, 0.8262], ["O", "2i", 0.1689, 0.0488, 0.6667], ["O", "2i", 0.2583, 0.3833, 0.559], ["O", "2i", 0.3515, 0.6511, 0.2696], ["O", "2i", 0.3748, 0.9963, 0.2083], ["O", "2i", 0.4948, 0.3379, 0.0366]], "relaxed_in": "PBEsol", "starting_structure": "a measured one from the Crystallography Open Database"}, "values": {"electronic_permittivity": 6.59, "static_permittivity": 21.1, "refractive_index": 2.567, "birefringence": 0.32, "lowest_optical_vibration_at_Γ_in_cm⁻¹": 27, "highest_vibration_at_Γ_without_the_longitudinal_shift_in_cm⁻¹": 895, "highest_vibration_at_Γ_with_the_longitudinal_shift_in_cm⁻¹": 912}, "notes_on_the_results": {"notes": ["Electronic permittivity ε∞, with the ions held: principal values of 5.73, 6.68 and 7.36, with a mean of 6.59. Well below the gap and above the vibrations, the mean gives a refractive index of 2.567, and the birefringence is 0.320.", "Born charges in e, as means over directions, with their range over an element's sites: Ag +1.24 to +1.32, Mo +5.56 to +5.97, O −2.85 to −1.42.", "Static permittivity, with the ions free and the cell held: principal values of 11.7, 19.5 and 32.3, with a mean of 21.1. Of the 14.6 that the ions add to the mean, 5.85 comes from the vibration at 46 cm⁻¹ (kinetic energy 58% Ag, 23% Mo and 19% O) and 1.17 from that at 534 cm⁻¹ (86% O and 14% Mo). The lowest vibration that adds 0.1 or more is at 36 cm⁻¹ (99% Ag), and adds 0.38. The polar vibrations' mean frequency, weighted by what each adds and taken over inverse squares, is 63 cm⁻¹.", "Optical vibrations at Γ, without the longitudinal shift, run from 27 to 895 cm⁻¹, and number 63. The lowest one's kinetic energy is 98% Ag, and the highest one's 90% O and 10% Mo. With the field that a long polar wave brings, the highest frequency in any direction is 912 cm⁻¹."]}, "run_times": {"this_calculation": ["Our DFT code, PBEsol DFPT Γ-point phonons, permittivity and Born charges with their ground state (22 atoms, 64 k-points, further k-points of its own for the field's response): 72 s on 16 vCPUs (AMD EPYC).", "Our DFT code, PBEsol DFPT Γ-point phonons with their ground state (22 atoms, 210 k-points): 6.9 min on 16 vCPUs (Intel Xeon).", "Together these used 2.2 vCPU-hours."]}}